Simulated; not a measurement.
{"material": "amorphous Ta₀.₇La₀.₃O₂.₂ on GaN", "family": "amorphous insulators on GaN and silicon carbide", "design": {"channel": "GaN", "host": "Ta", "guest": "La", "share": 0.3, "nitrogen": 0}, "what": "one periodic stack of amorphous Ta₀.₇La₀.₃O₂.₂ and GaN(0001), with two interfaces", "formula": "Ga120La9Ta21H18N120O75", "method": "Quenched from the melt with the learned potential PET-MAD, and partly relaxed in r²SCAN with the channel's inner planes held. The barriers use this stack's line-up, HSE06 edges for the channel, and dielectric-dependent PBE0 edges for the vibrating glass. The channel is two mirrored halves, whose backs are capped with hydrogen and face each other across a gap.", "check_against_measurements": {"summary": "Barriers for holes were compared with 18 photoemission values from three groups, mostly of simple oxides on GaN. A change of insulator within one group's values was 0.63 eV off, against 1.03 eV for predicting no change, but among the metal oxides alone it was hardly better than predicting no change. Barriers for electrons failed the same check (1.6 eV off, no better than no change), and oxynitrides, the interface's own dipole and the other properties are unchecked.", "properties": {"barrier for holes": {"bar": "missed, with an error in a change of 0.63 eV, where 0.5 was allowed and predicting no change gives 1.03", "least_change_taken_as_resolved": "0.65 eV"}}, "failed": {"barrier for electrons": "an error in a change of 1.63 eV, against a bar of 0.50 and 1.60 for predicting no change"}}, "known_limit": "Against 12 measured cases on GaN and SiC, ten of this method's conduction edges were within about 0.8 eV, as often high as low. MgO's was about 3 eV too low, and that of an oxide of Al and Ti 1.5 eV too high. So a change in the barrier for electrons between insulators was no better than predicting none.", "caveats": ["By our own rule, a cell is partly crystallised if its cations' strongest Bragg peak is over half a perfect crystal's. Glassy ones have 0.15 to 0.4 of it, and some lie between.", "The hybrid's gaps of these glasses can miss those of real films by about 2 eV either way. Silica's is 9.9 eV against a measured 8.9 (Afanas'ev and Stesmans, 2000), and MgO's barriers on GaN are 2.3 eV for holes and 0.1 for electrons, against a measured 1.2 and 2.8 (Supardan and colleagues, 2019)."], "against_photoemission": "This very pair wasn't compared. In the check's Ta₂O₅ on GaN, the insulator's conduction edge over the channel's valence edge is 0.78 eV above one group's measured value, and the barrier for holes is 0.44 eV above one group's measured value. This design may miss by another amount.", "quench_ps": 13.8, "partly_crystallised": false, "strongest_bragg_peak_of_the_cations": 0.435, "barriers_ev": {"electrons": 1.359, "holes": 1.216}, "r2scan_gap_at_one_k_point_ev": 2.423, "largest_force_left_ev_angstrom": 0.081, "structure_from_learned_potential": {"lattice_angstrom": [[9.567, 5.524, 0.0], [-9.567, 5.524, 0.0], [0.0, 0.0, 45.72]], "sites_fractional": [["Ga", 0.0024, 0.5051, 0.6135], ["Ga", 0.166, 0.8374, 0.6129], ["Ga", 0.0044, 0.0071, 0.6123], ["Ga", 0.1677, 0.3376, 0.6121], ["Ga", 0.3322, 0.6762, 0.6169], ["Ga", 0.3346, 0.1727, 0.6132], ["Ga", 0.5054, 0.5052, 0.6139], ["Ga", 0.6655, 0.8372, 0.6125], ["Ga", 0.5037, 0.0058, 0.6134], ["Ga", 0.6679, 0.3357, 0.614], ["Ga", 0.8352, 0.6739, 0.6141], ["Ga", 0.8321, 0.1716, 0.6134], ["N", 0.1674, 0.6712, 0.5996], ["N", 0.3344, 0.0047, 0.6004], ["N", 0.1689, 0.173, 0.5984], ["N", 0.3367, 0.5084, 0.6021], ["N", 0.4984, 0.836, 0.5999], ["N", 0.5023, 0.3381, 0.5998], ["N", 0.6695, 0.6719, 0.5991], ["N", 0.8345, 0.0046, 0.6004], ["N", 0.6683, 0.1712, 0.5983], ["N", 0.8349, 0.5062, 0.601], ["N", 1.0, 0.8376, 0.5991], ["N", 0.0009, 0.3373, 0.5992], ["Ga", 0.1672, 0.667, 0.5571], ["Ga", 0.3337, 0.0007, 0.5572], ["Ga", 0.1671, 0.1674, 0.5563], ["Ga", 0.3343, 0.5021, 0.5578], ["Ga", 0.4991, 0.8332, 0.5572], ["Ga", 0.5006, 0.334, 0.5571], ["Ga", 0.6675, 0.6673, 0.5568], ["Ga", 0.8335, 0.0008, 0.5571], ["Ga", 0.6669, 0.1672, 0.5565], ["Ga", 0.8335, 0.5008, 0.5575], ["Ga", 0.9997, 0.8334, 0.5567], ["Ga", 0.9997, 0.3336, 0.5567], ["N", 0.0, 0.5, 0.5429], ["N", 0.1667, 0.8333, 0.5429], ["N", 0.0, 0.0, 0.5429], ["N", 0.1667, 0.3333, 0.5429], ["N", 0.3333, 0.6667, 0.5429], ["N", 0.3333, 0.1667, 0.5429], ["N", 0.5, 0.5, 0.5429], ["N", 0.6667, 0.8333, 0.5429], ["N", 0.5, 0.0, 0.5429], ["N", 0.6667, 0.3333, 0.5429], ["N", 0.8333, 0.6667, 0.5429], ["N", 0.8333, 0.1667, 0.5429], ["Ga", 0.0, 0.5, 0.5001], ["Ga", 0.1667, 0.8333, 0.5001], ["Ga", 0.0, 0.0, 0.5001], ["Ga", 0.1667, 0.3333, 0.5001], ["Ga", 0.3333, 0.6667, 0.5001], ["Ga", 0.3333, 0.1667, 0.5001], ["Ga", 0.5, 0.5, 0.5001], ["Ga", 0.6667, 0.8333, 0.5001], ["Ga", 0.5, 0.0, 0.5001], ["Ga", 0.6667, 0.3333, 0.5001], ["Ga", 0.8333, 0.6667, 0.5001], ["Ga", 0.8333, 0.1667, 0.5001], ["N", 0.1667, 0.6667, 0.4861], ["N", 0.3333, 1.0, 0.4861], ["N", 0.1667, 0.1667, 0.4861], ["N", 0.3333, 0.5, 0.4861], ["N", 0.5, 0.8333, 0.4861], ["N", 0.5, 0.3333, 0.4861], ["N", 0.6667, 0.6667, 0.4861], ["N", 0.8333, 1.0, 0.4861], ["N", 0.6667, 0.1667, 0.4861], ["N", 0.8333, 0.5, 0.4861], ["N", 0.0, 0.8333, 0.4861], ["N", 1.0, 0.3333, 0.4861], ["Ga", 0.1667, 0.6667, 0.4433], ["Ga", 0.3333, 1.0, 0.4433], ["Ga", 0.1667, 0.1667, 0.4433], ["Ga", 0.3333, 0.5, 0.4433], ["Ga", 0.5, 0.8333, 0.4433], ["Ga", 0.5, 0.3333, 0.4433], ["Ga", 0.6667, 0.6667, 0.4433], ["Ga", 0.8333, 1.0, 0.4433], ["Ga", 0.6667, 0.1667, 0.4433], ["Ga", 0.8333, 0.5, 0.4433], ["Ga", 0.0, 0.8333, 0.4433], ["Ga", 1.0, 0.3333, 0.4433], ["N", 0.0, 0.5, 0.4293], ["N", 0.1667, 0.8333, 0.4293], ["N", 0.0, 0.0, 0.4293], ["N", 0.1667, 0.3333, 0.4293], ["N", 0.3333, 0.6667, 0.4293], ["N", 0.3333, 0.1667, 0.4293], ["N", 0.5, 0.5, 0.4293], ["N", 0.6667, 0.8333, 0.4293], ["N", 0.5, 0.0, 0.4293], ["N", 0.6667, 0.3333, 0.4293], ["N", 0.8333, 0.6667, 0.4293], ["N", 0.8333, 0.1667, 0.4293], ["Ga", 0.0, 0.5, 0.3865], ["Ga", 0.1667, 0.8333, 0.3865], ["Ga", 0.0, 0.0, 0.3865], ["Ga", 0.1667, 0.3333, 0.3865], ["Ga", 0.3333, 0.6667, 0.3865], ["Ga", 0.3333, 0.1667, 0.3865], ["Ga", 0.5, 0.5, 0.3865], ["Ga", 0.6667, 0.8333, 0.3865], ["Ga", 0.5, 0.0, 0.3865], ["Ga", 0.6667, 0.3333, 0.3865], ["Ga", 0.8333, 0.6667, 0.3865], ["Ga", 0.8333, 0.1667, 0.3865], ["N", 0.1667, 0.6667, 0.3725], ["N", 0.3333, 1.0, 0.3725], ["N", 0.1667, 0.1667, 0.3725], ["N", 0.3333, 0.5, 0.3725], ["N", 0.5, 0.8333, 0.3725], ["N", 0.5, 0.3333, 0.3725], ["N", 0.6667, 0.6667, 0.3725], ["N", 0.8333, 1.0, 0.3725], ["N", 0.6667, 0.1667, 0.3725], ["N", 0.8333, 0.5, 0.3725], ["N", 0.0, 0.8333, 0.3725], ["N", 1.0, 0.3333, 0.3725], ["H", 0.3333, 1.0, 0.3501], ["H", 0.1667, 0.1667, 0.3501], ["H", 0.3333, 0.5, 0.3501], ["H", 0.5, 0.8333, 0.3501], ["H", 0.6667, 0.6667, 0.3501], ["H", 0.6667, 0.1667, 0.3501], ["H", 0.8333, 0.5, 0.3501], ["H", 0.0, 0.8333, 0.3501], ["H", 1.0, 0.3333, 0.3501], ["Ga", 0.0006, 0.4986, 0.0002], ["Ga", 0.1663, 0.829, 0.9996], ["Ga", 0.0013, 0.9976, 0.998], ["Ga", 0.1693, 0.3328, 0.9994], ["Ga", 0.3328, 0.6631, 0.0018], ["Ga", 0.3343, 0.1621, 1.0], ["Ga", 0.4995, 0.4973, 0.9991], ["Ga", 0.6687, 0.8289, 0.0026], ["Ga", 0.5, 0.9955, 0.0017], ["Ga", 0.6671, 0.3286, 0.9993], ["Ga", 0.8318, 0.6627, 0.9985], ["Ga", 0.83, 0.1603, 0.0006], ["N", 0.167, 0.6651, 0.0145], ["N", 0.3323, 0.9946, 0.0143], ["N", 0.1681, 0.1652, 0.013], ["N", 0.3333, 0.4972, 0.0144], ["N", 0.4999, 0.8295, 0.015], ["N", 0.5009, 0.3306, 0.0129], ["N", 0.6653, 0.6602, 0.0143], ["N", 0.836, 0.9974, 0.0141], ["N", 0.6657, 0.1626, 0.0146], ["N", 0.8324, 0.4958, 0.0133], ["N", 0.0012, 0.8315, 0.0131], ["N", 0.9993, 0.3293, 0.0128], ["Ga", 0.1668, 0.667, 0.057], ["Ga", 0.3328, 0.999, 0.0569], ["Ga", 0.1666, 0.1662, 0.0561], ["Ga", 0.3336, 0.4994, 0.0569], ["Ga", 0.4999, 0.8329, 0.0574], ["Ga", 0.5003, 0.3331, 0.0562], ["Ga", 0.6665, 0.6651, 0.0568], ["Ga", 0.8345, 0.0, 0.0568], ["Ga", 0.6667, 0.1665, 0.0571], ["Ga", 0.8331, 0.4997, 0.0562], ["Ga", 0.0002, 0.8333, 0.056], ["Ga", 0.0002, 0.333, 0.0563], ["N", 0.0, 0.5, 0.0708], ["N", 0.1667, 0.8333, 0.0708], ["N", 0.0, 0.0, 0.0708], ["N", 0.1667, 0.3333, 0.0708], ["N", 0.3333, 0.6667, 0.0708], ["N", 0.3333, 0.1667, 0.0708], ["N", 0.5, 0.5, 0.0708], ["N", 0.6667, 0.8333, 0.0708], ["N", 0.5, 0.0, 0.0708], ["N", 0.6667, 0.3333, 0.0708], ["N", 0.8333, 0.6667, 0.0708], ["N", 0.8333, 0.1667, 0.0708], ["Ga", 0.0, 0.5, 0.1136], ["Ga", 0.1667, 0.8333, 0.1136], ["Ga", 0.0, 0.0, 0.1136], ["Ga", 0.1667, 0.3333, 0.1136], ["Ga", 0.3333, 0.6667, 0.1136], ["Ga", 0.3333, 0.1667, 0.1136], ["Ga", 0.5, 0.5, 0.1136], ["Ga", 0.6667, 0.8333, 0.1136], ["Ga", 0.5, 0.0, 0.1136], ["Ga", 0.6667, 0.3333, 0.1136], ["Ga", 0.8333, 0.6667, 0.1136], ["Ga", 0.8333, 0.1667, 0.1136], ["N", 0.1667, 0.6667, 0.1276], ["N", 0.3333, 1.0, 0.1276], ["N", 0.1667, 0.1667, 0.1276], ["N", 0.3333, 0.5, 0.1276], ["N", 0.5, 0.8333, 0.1276], ["N", 0.5, 0.3333, 0.1276], ["N", 0.6667, 0.6667, 0.1276], ["N", 0.8333, 1.0, 0.1276], ["N", 0.6667, 0.1667, 0.1276], ["N", 0.8333, 0.5, 0.1276], ["N", 0.0, 0.8333, 0.1276], ["N", 1.0, 0.3333, 0.1276], ["Ga", 0.1667, 0.6667, 0.1704], ["Ga", 0.3333, 1.0, 0.1704], ["Ga", 0.1667, 0.1667, 0.1704], ["Ga", 0.3333, 0.5, 0.1704], ["Ga", 0.5, 0.8333, 0.1704], ["Ga", 0.5, 0.3333, 0.1704], ["Ga", 0.6667, 0.6667, 0.1704], ["Ga", 0.8333, 1.0, 0.1704], ["Ga", 0.6667, 0.1667, 0.1704], ["Ga", 0.8333, 0.5, 0.1704], ["Ga", 0.0, 0.8333, 0.1704], ["Ga", 1.0, 0.3333, 0.1704], ["N", 0.0, 0.5, 0.1844], ["N", 0.1667, 0.8333, 0.1844], ["N", 0.0, 0.0, 0.1844], ["N", 0.1667, 0.3333, 0.1844], ["N", 0.3333, 0.6667, 0.1844], ["N", 0.3333, 0.1667, 0.1844], ["N", 0.5, 0.5, 0.1844], ["N", 0.6667, 0.8333, 0.1844], ["N", 0.5, 0.0, 0.1844], ["N", 0.6667, 0.3333, 0.1844], ["N", 0.8333, 0.6667, 0.1844], ["N", 0.8333, 0.1667, 0.1844], ["Ga", 0.0, 0.5, 0.2272], ["Ga", 0.1667, 0.8333, 0.2272], ["Ga", 0.0, 0.0, 0.2272], ["Ga", 0.1667, 0.3333, 0.2272], ["Ga", 0.3333, 0.6667, 0.2272], ["Ga", 0.3333, 0.1667, 0.2272], ["Ga", 0.5, 0.5, 0.2272], ["Ga", 0.6667, 0.8333, 0.2272], ["Ga", 0.5, 0.0, 0.2272], ["Ga", 0.6667, 0.3333, 0.2272], ["Ga", 0.8333, 0.6667, 0.2272], ["Ga", 0.8333, 0.1667, 0.2272], ["N", 0.1667, 0.6667, 0.2412], ["N", 0.3333, 1.0, 0.2412], ["N", 0.1667, 0.1667, 0.2412], ["N", 0.3333, 0.5, 0.2412], ["N", 0.5, 0.8333, 0.2412], ["N", 0.5, 0.3333, 0.2412], ["N", 0.6667, 0.6667, 0.2412], ["N", 0.8333, 1.0, 0.2412], ["N", 0.6667, 0.1667, 0.2412], ["N", 0.8333, 0.5, 0.2412], ["N", 0.0, 0.8333, 0.2412], ["N", 1.0, 0.3333, 0.2412], ["H", 0.3333, 1.0, 0.2635], ["H", 0.1667, 0.1667, 0.2635], ["H", 0.3333, 0.5, 0.2635], ["H", 0.5, 0.8333, 0.2635], ["H", 0.6667, 0.6667, 0.2635], ["H", 0.6667, 0.1667, 0.2635], ["H", 0.8333, 0.5, 0.2635], ["H", 0.0, 0.8333, 0.2635], ["H", 1.0, 0.3333, 0.2635], ["O", 0.895, 0.065, 0.8153], ["O", 0.482, 0.0795, 0.8431], ["La", 0.0721, 0.2463, 0.7896], ["Ta", 0.6476, 0.1733, 0.678], ["O", 0.2294, 0.9144, 0.8214], ["Ta", 0.1506, 0.667, 0.7593], ["O", 0.1803, 0.346, 0.9584], ["O", 0.8626, 0.778, 0.8048], ["O", 0.0414, 0.0177, 0.6522], ["O", 0.5492, 0.3304, 0.86], ["O", 0.2921, 0.4516, 0.7849], ["O", 0.6931, 0.0327, 0.7039], ["O", 0.0036, 0.1621, 0.696], ["O", 0.5137, 0.6479, 0.7054], ["Ta", 0.6604, 0.6899, 0.6765], ["O", 0.0028, 0.006, 0.9577], ["O", 0.3153, 0.7108, 0.6561], ["O", 0.0687, 0.4663, 0.7697], ["O", 0.2448, 0.6889, 0.724], ["O", 0.8332, 0.6719, 0.9595], ["Ta", 0.5147, 0.8118, 0.938], ["La", 0.3175, 0.1694, 0.8688], ["O", 0.1785, 0.498, 0.9128], ["Ta", 0.9077, 0.0238, 0.8572], ["Ta", 0.3364, 0.9959, 0.9342], ["O", 0.265, 0.6903, 0.7944], ["O", 0.2144, 0.9913, 0.9058], ["O", 0.5151, 0.8928, 0.8123], ["La", 0.9604, 0.8119, 0.9265], ["O", 0.5028, 0.1153, 0.9115], ["Ta", 0.4447, 0.4236, 0.796], ["O", 0.035, 0.5296, 0.9607], ["O", 0.3179, 0.901, 0.7636], ["O", 0.6467, 0.8167, 0.9627], ["O", 0.0238, 0.4964, 0.6536], ["Ta", 0.914, 0.3723, 0.7399], ["Ta", 0.8385, 0.0284, 0.7203], ["O", 0.1386, 0.827, 0.6532], ["O", 0.0608, 0.9938, 0.8432], ["O", 0.3533, 0.9372, 0.6974], ["Ta", 0.3356, 0.4653, 0.9316], ["O", 0.4268, 0.3337, 0.7578], ["La", 0.9935, 0.1672, 0.9276], ["La", 0.3601, 0.0996, 0.7344], ["O", 0.5483, 0.1996, 0.7074], ["O", 0.4996, 0.9808, 0.9602], ["Ta", 0.1956, 0.2015, 0.6795], ["O", 0.6546, 0.8194, 0.6531], ["Ta", 0.0069, 0.8629, 0.679], ["O", 0.1124, 0.0433, 0.779], ["O", 0.0378, 0.6401, 0.9041], ["O", 0.4652, 0.4788, 0.9592], ["Ta", 0.6101, 0.276, 0.8284], ["Ta", 0.1592, 0.6416, 0.9322], ["Ta", 0.2999, 0.5825, 0.8213], ["O", 0.5743, 0.5945, 0.7642], ["Ta", 0.2334, 0.7665, 0.6858], ["O", 0.9239, 0.9664, 0.8964], ["La", 0.9837, 0.4213, 0.8711], ["O", 0.8429, 0.8593, 0.6992], ["O", 0.7131, 0.9013, 0.8544], ["O", 0.6361, 0.9697, 0.9142], ["O", 0.3429, 0.8203, 0.9165], ["O", 0.6621, 0.5277, 0.7137], ["O", 0.0843, 0.4259, 0.7104], ["O", 0.5055, 0.149, 0.7901], ["O", 0.8336, 0.1939, 0.6537], ["O", 0.3199, 0.2007, 0.6525], ["O", 0.7897, 0.3251, 0.8379], ["La", 0.5078, 0.9025, 0.8683], ["O", 0.0497, 0.7471, 0.7794], ["O", 0.8087, 0.1427, 0.9598], ["O", 0.322, 0.6854, 0.8546], ["O", 0.6285, 0.4338, 0.8043], ["O", 0.9705, 0.5725, 0.7377], ["O", 0.332, 0.3349, 0.7057], ["O", 0.5535, 0.5361, 0.6533], ["O", 0.8318, 0.3099, 0.7007], ["O", 0.471, 0.6559, 0.914], ["O", 0.4821, 0.5924, 0.8209], ["O", 0.6691, 0.2934, 0.9595], ["Ta", 0.0584, 0.9019, 0.8051], ["Ta", 0.3986, 0.9621, 0.8012], ["O", 0.1519, 0.035, 0.7017], ["O", 0.6691, 0.3185, 0.6535], ["O", 0.9123, 0.1936, 0.7482], ["O", 0.5328, 0.0299, 0.6525], ["Ta", 0.9994, 0.3437, 0.6758], ["La", 0.6888, 0.8388, 0.7988], ["La", 0.7965, 0.5808, 0.7661], ["O", 0.7766, 0.9128, 0.7529], ["O", 0.3366, 0.1227, 0.9606], ["O", 0.8237, 0.2728, 0.9084], ["O", 0.3364, 0.6646, 0.9603], ["Ta", 0.68, 0.1692, 0.9342], ["O", 0.1467, 0.3209, 0.6537], ["O", 0.7666, 0.3562, 0.7614], ["O", 0.8425, 0.7121, 0.6558], ["Ta", 0.4952, 0.4929, 0.7277], ["O", 0.18, 0.8238, 0.9571], ["O", 0.9783, 0.2043, 0.872], ["O", 0.3021, 0.3259, 0.9053], ["O", 0.1322, 0.423, 0.8317], ["O", 0.333, 0.2733, 0.8198], ["O", 0.0625, 0.7653, 0.7033]]}, "structure_after_r2scan": {"lattice_angstrom": [[9.567, 5.524, 0.0], [-9.567, 5.524, 0.0], [0.0, 0.0, 45.72]], "sites_fractional": [["Ga", 0.0033, 0.5056, 0.6136], ["Ga", 0.1666, 0.8376, 0.6131], ["Ga", 0.0052, 0.0072, 0.6124], ["Ga", 0.168, 0.3379, 0.6122], ["Ga", 0.3328, 0.6767, 0.617], ["Ga", 0.3351, 0.1731, 0.6134], ["Ga", 0.506, 0.5057, 0.614], ["Ga", 0.6661, 0.8378, 0.6125], ["Ga", 0.504, 0.006, 0.6135], ["Ga", 0.6683, 0.336, 0.6142], ["Ga", 0.8357, 0.6744, 0.6144], ["Ga", 0.8326, 0.1721, 0.6135], ["N", 0.1681, 0.6719, 0.5996], ["N", 0.3347, 0.0051, 0.6005], ["N", 0.1696, 0.1735, 0.5984], ["N", 0.3371, 0.5088, 0.6021], ["N", 0.4991, 0.8366, 0.5999], ["N", 0.5029, 0.3387, 0.5998], ["N", 0.6705, 0.6727, 0.5991], ["N", 0.8355, 0.0053, 0.6004], ["N", 0.6688, 0.1717, 0.5984], ["N", 0.8356, 0.5068, 0.6011], ["N", 0.0006, 0.8379, 0.5992], ["N", 0.0014, 0.3377, 0.5992], ["Ga", 0.1673, 0.6672, 0.5572], ["Ga", 0.3337, 0.0007, 0.5573], ["Ga", 0.1673, 0.1676, 0.5563], ["Ga", 0.3344, 0.5022, 0.5579], ["Ga", 0.4991, 0.8334, 0.5573], ["Ga", 0.5007, 0.3341, 0.5572], ["Ga", 0.6676, 0.6674, 0.5568], ["Ga", 0.8337, 0.001, 0.5572], ["Ga", 0.6669, 0.1673, 0.5566], ["Ga", 0.8336, 0.501, 0.5576], ["Ga", 0.9998, 0.8334, 0.5568], ["Ga", 0.9998, 0.3337, 0.5568], ["N", 0.0, 0.5, 0.5429], ["N", 0.1667, 0.8333, 0.5429], ["N", 0.0, 0.0, 0.5429], ["N", 0.1667, 0.3333, 0.5429], ["N", 0.3333, 0.6667, 0.5429], ["N", 0.3333, 0.1667, 0.5429], ["N", 0.5, 0.5, 0.5429], ["N", 0.6667, 0.8333, 0.5429], ["N", 0.5, 0.0, 0.5429], ["N", 0.6667, 0.3333, 0.5429], ["N", 0.8333, 0.6667, 0.5429], ["N", 0.8333, 0.1667, 0.5429], ["Ga", 0.0, 0.5, 0.5001], ["Ga", 0.1667, 0.8333, 0.5001], ["Ga", 0.0, 0.0, 0.5001], ["Ga", 0.1667, 0.3333, 0.5001], ["Ga", 0.3333, 0.6667, 0.5001], ["Ga", 0.3333, 0.1667, 0.5001], ["Ga", 0.5, 0.5, 0.5001], ["Ga", 0.6667, 0.8333, 0.5001], ["Ga", 0.5, 0.0, 0.5001], ["Ga", 0.6667, 0.3333, 0.5001], ["Ga", 0.8333, 0.6667, 0.5001], ["Ga", 0.8333, 0.1667, 0.5001], ["N", 0.1667, 0.6667, 0.4861], ["N", 0.3333, 1.0, 0.4861], ["N", 0.1667, 0.1667, 0.4861], ["N", 0.3333, 0.5, 0.4861], ["N", 0.5, 0.8333, 0.4861], ["N", 0.5, 0.3333, 0.4861], ["N", 0.6667, 0.6667, 0.4861], ["N", 0.8333, 1.0, 0.4861], ["N", 0.6667, 0.1667, 0.4861], ["N", 0.8333, 0.5, 0.4861], ["N", 0.0, 0.8333, 0.4861], ["N", 1.0, 0.3333, 0.4861], ["Ga", 0.1667, 0.6667, 0.4433], ["Ga", 0.3333, 1.0, 0.4433], ["Ga", 0.1667, 0.1667, 0.4433], ["Ga", 0.3333, 0.5, 0.4433], ["Ga", 0.5, 0.8333, 0.4433], ["Ga", 0.5, 0.3333, 0.4433], ["Ga", 0.6667, 0.6667, 0.4433], ["Ga", 0.8333, 1.0, 0.4433], ["Ga", 0.6667, 0.1667, 0.4433], ["Ga", 0.8333, 0.5, 0.4433], ["Ga", 0.0, 0.8333, 0.4433], ["Ga", 1.0, 0.3333, 0.4433], ["N", 0.0, 0.5, 0.4293], ["N", 0.1667, 0.8333, 0.4293], ["N", 0.0, 0.0, 0.4293], ["N", 0.1667, 0.3333, 0.4293], ["N", 0.3333, 0.6667, 0.4293], ["N", 0.3333, 0.1667, 0.4293], ["N", 0.5, 0.5, 0.4293], ["N", 0.6667, 0.8333, 0.4293], ["N", 0.5, 0.0, 0.4293], ["N", 0.6667, 0.3333, 0.4293], ["N", 0.8333, 0.6667, 0.4293], ["N", 0.8333, 0.1667, 0.4293], ["Ga", 0.0, 0.5, 0.3865], ["Ga", 0.1667, 0.8333, 0.3865], ["Ga", 0.0, 0.0, 0.3865], ["Ga", 0.1667, 0.3333, 0.3865], ["Ga", 0.3333, 0.6667, 0.3865], ["Ga", 0.3333, 0.1667, 0.3865], ["Ga", 0.5, 0.5, 0.3865], ["Ga", 0.6667, 0.8333, 0.3865], ["Ga", 0.5, 0.0, 0.3865], ["Ga", 0.6667, 0.3333, 0.3865], ["Ga", 0.8333, 0.6667, 0.3865], ["Ga", 0.8333, 0.1667, 0.3865], ["N", 0.1667, 0.6667, 0.3725], ["N", 0.3333, 1.0, 0.3725], ["N", 0.1667, 0.1667, 0.3725], ["N", 0.3333, 0.5, 0.3725], ["N", 0.5, 0.8333, 0.3725], ["N", 0.5, 0.3333, 0.3725], ["N", 0.6667, 0.6667, 0.3725], ["N", 0.8333, 1.0, 0.3725], ["N", 0.6667, 0.1667, 0.3725], ["N", 0.8333, 0.5, 0.3725], ["N", 0.0, 0.8333, 0.3725], ["N", 1.0, 0.3333, 0.3725], ["H", 0.3333, 1.0, 0.3501], ["H", 0.1667, 0.1667, 0.3501], ["H", 0.3333, 0.5, 0.3501], ["H", 0.5, 0.8333, 0.3501], ["H", 0.6667, 0.6667, 0.3501], ["H", 0.6667, 0.1667, 0.3501], ["H", 0.8333, 0.5, 0.3501], ["H", 0.0, 0.8333, 0.3501], ["H", 1.0, 0.3333, 0.3501], ["Ga", 0.9989, 0.4967, 0.0003], ["Ga", 0.1644, 0.827, 0.9996], ["Ga", 0.9994, 0.9953, 0.9979], ["Ga", 0.1676, 0.3309, 0.9993], ["Ga", 0.3311, 0.6614, 0.0018], ["Ga", 0.3324, 0.1602, 0.9999], ["Ga", 0.4977, 0.4954, 0.999], ["Ga", 0.6666, 0.8272, 0.0027], ["Ga", 0.498, 0.9936, 0.0016], ["Ga", 0.6653, 0.3269, 0.9991], ["Ga", 0.8304, 0.661, 0.9987], ["Ga", 0.8278, 0.1585, 0.0004], ["N", 0.1656, 0.6634, 0.0146], ["N", 0.3307, 0.9928, 0.0144], ["N", 0.1665, 0.1634, 0.013], ["N", 0.3318, 0.4955, 0.0144], ["N", 0.4982, 0.828, 0.0152], ["N", 0.4993, 0.3289, 0.0129], ["N", 0.6637, 0.6586, 0.0143], ["N", 0.8342, 0.9958, 0.0141], ["N", 0.664, 0.161, 0.0146], ["N", 0.8309, 0.4937, 0.0134], ["N", 0.9998, 0.8298, 0.0132], ["N", 0.9977, 0.3274, 0.0129], ["Ga", 0.1666, 0.6669, 0.057], ["Ga", 0.3326, 0.9988, 0.0569], ["Ga", 0.1664, 0.1661, 0.056], ["Ga", 0.3333, 0.4992, 0.0568], ["Ga", 0.4996, 0.8329, 0.0574], ["Ga", 0.5002, 0.3329, 0.0561], ["Ga", 0.6663, 0.6648, 0.0567], ["Ga", 0.8343, 0.9999, 0.0567], ["Ga", 0.6665, 0.1664, 0.057], ["Ga", 0.8328, 0.4994, 0.0562], ["Ga", 0.0, 0.8332, 0.056], ["Ga", 1.0, 0.3327, 0.0562], ["N", 0.0, 0.5, 0.0708], ["N", 0.1667, 0.8333, 0.0708], ["N", 0.0, 0.0, 0.0708], ["N", 0.1667, 0.3333, 0.0708], ["N", 0.3333, 0.6667, 0.0708], ["N", 0.3333, 0.1667, 0.0708], ["N", 0.5, 0.5, 0.0708], ["N", 0.6667, 0.8333, 0.0708], ["N", 0.5, 0.0, 0.0708], ["N", 0.6667, 0.3333, 0.0708], ["N", 0.8333, 0.6667, 0.0708], ["N", 0.8333, 0.1667, 0.0708], ["Ga", 0.0, 0.5, 0.1136], ["Ga", 0.1667, 0.8333, 0.1136], ["Ga", 0.0, 0.0, 0.1136], ["Ga", 0.1667, 0.3333, 0.1136], ["Ga", 0.3333, 0.6667, 0.1136], ["Ga", 0.3333, 0.1667, 0.1136], ["Ga", 0.5, 0.5, 0.1136], ["Ga", 0.6667, 0.8333, 0.1136], ["Ga", 0.5, 0.0, 0.1136], ["Ga", 0.6667, 0.3333, 0.1136], ["Ga", 0.8333, 0.6667, 0.1136], ["Ga", 0.8333, 0.1667, 0.1136], ["N", 0.1667, 0.6667, 0.1276], ["N", 0.3333, 1.0, 0.1276], ["N", 0.1667, 0.1667, 0.1276], ["N", 0.3333, 0.5, 0.1276], ["N", 0.5, 0.8333, 0.1276], ["N", 0.5, 0.3333, 0.1276], ["N", 0.6667, 0.6667, 0.1276], ["N", 0.8333, 1.0, 0.1276], ["N", 0.6667, 0.1667, 0.1276], ["N", 0.8333, 0.5, 0.1276], ["N", 0.0, 0.8333, 0.1276], ["N", 1.0, 0.3333, 0.1276], ["Ga", 0.1667, 0.6667, 0.1704], ["Ga", 0.3333, 1.0, 0.1704], ["Ga", 0.1667, 0.1667, 0.1704], ["Ga", 0.3333, 0.5, 0.1704], ["Ga", 0.5, 0.8333, 0.1704], ["Ga", 0.5, 0.3333, 0.1704], ["Ga", 0.6667, 0.6667, 0.1704], ["Ga", 0.8333, 1.0, 0.1704], ["Ga", 0.6667, 0.1667, 0.1704], ["Ga", 0.8333, 0.5, 0.1704], ["Ga", 0.0, 0.8333, 0.1704], ["Ga", 1.0, 0.3333, 0.1704], ["N", 0.0, 0.5, 0.1844], ["N", 0.1667, 0.8333, 0.1844], ["N", 0.0, 0.0, 0.1844], ["N", 0.1667, 0.3333, 0.1844], ["N", 0.3333, 0.6667, 0.1844], ["N", 0.3333, 0.1667, 0.1844], ["N", 0.5, 0.5, 0.1844], ["N", 0.6667, 0.8333, 0.1844], ["N", 0.5, 0.0, 0.1844], ["N", 0.6667, 0.3333, 0.1844], ["N", 0.8333, 0.6667, 0.1844], ["N", 0.8333, 0.1667, 0.1844], ["Ga", 0.0, 0.5, 0.2272], ["Ga", 0.1667, 0.8333, 0.2272], ["Ga", 0.0, 0.0, 0.2272], ["Ga", 0.1667, 0.3333, 0.2272], ["Ga", 0.3333, 0.6667, 0.2272], ["Ga", 0.3333, 0.1667, 0.2272], ["Ga", 0.5, 0.5, 0.2272], ["Ga", 0.6667, 0.8333, 0.2272], ["Ga", 0.5, 0.0, 0.2272], ["Ga", 0.6667, 0.3333, 0.2272], ["Ga", 0.8333, 0.6667, 0.2272], ["Ga", 0.8333, 0.1667, 0.2272], ["N", 0.1667, 0.6667, 0.2412], ["N", 0.3333, 1.0, 0.2412], ["N", 0.1667, 0.1667, 0.2412], ["N", 0.3333, 0.5, 0.2412], ["N", 0.5, 0.8333, 0.2412], ["N", 0.5, 0.3333, 0.2412], ["N", 0.6667, 0.6667, 0.2412], ["N", 0.8333, 1.0, 0.2412], ["N", 0.6667, 0.1667, 0.2412], ["N", 0.8333, 0.5, 0.2412], ["N", 0.0, 0.8333, 0.2412], ["N", 1.0, 0.3333, 0.2412], ["H", 0.3333, 1.0, 0.2635], ["H", 0.1667, 0.1667, 0.2635], ["H", 0.3333, 0.5, 0.2635], ["H", 0.5, 0.8333, 0.2635], ["H", 0.6667, 0.6667, 0.2635], ["H", 0.6667, 0.1667, 0.2635], ["H", 0.8333, 0.5, 0.2635], ["H", 0.0, 0.8333, 0.2635], ["H", 1.0, 0.3333, 0.2635], ["O", 0.8875, 0.0594, 0.8157], ["O", 0.4714, 0.074, 0.8431], ["La", 0.0601, 0.2428, 0.7898], ["Ta", 0.6469, 0.1739, 0.6779], ["O", 0.2196, 0.9078, 0.8217], ["Ta", 0.147, 0.6687, 0.7594], ["O", 0.1754, 0.3398, 0.9584], ["O", 0.854, 0.7728, 0.8053], ["O", 0.0427, 0.018, 0.6521], ["O", 0.5517, 0.3271, 0.8606], ["O", 0.2828, 0.4429, 0.7861], ["O", 0.6921, 0.0336, 0.7041], ["O", 0.0031, 0.1619, 0.6958], ["O", 0.5171, 0.6511, 0.7052], ["Ta", 0.6617, 0.6935, 0.6762], ["O", 0.9968, 0.9981, 0.9578], ["O", 0.3165, 0.7107, 0.6561], ["O", 0.0645, 0.4664, 0.7693], ["O", 0.2423, 0.6879, 0.7243], ["O", 0.8301, 0.665, 0.9598], ["Ta", 0.5087, 0.8059, 0.9379], ["La", 0.3196, 0.1663, 0.8694], ["O", 0.1744, 0.492, 0.9132], ["Ta", 0.9002, 0.0176, 0.8576], ["Ta", 0.3294, 0.9899, 0.9346], ["O", 0.2594, 0.6869, 0.7946], ["O", 0.2069, 0.9846, 0.9064], ["O", 0.5072, 0.8887, 0.8125], ["La", 0.9522, 0.803, 0.926], ["O", 0.4949, 0.1096, 0.9115], ["Ta", 0.4411, 0.4203, 0.7962], ["O", 0.0304, 0.5234, 0.9609], ["O", 0.308, 0.8965, 0.7638], ["O", 0.6393, 0.8119, 0.9631], ["O", 0.0246, 0.4975, 0.6535], ["Ta", 0.9105, 0.3746, 0.7396], ["Ta", 0.838, 0.0295, 0.7203], ["O", 0.1396, 0.8279, 0.6533], ["O", 0.0519, 0.9865, 0.8439], ["O", 0.3539, 0.9367, 0.6978], ["Ta", 0.3314, 0.4597, 0.9316], ["O", 0.4235, 0.3333, 0.7577], ["La", 0.988, 0.1605, 0.9276], ["La", 0.3616, 0.1007, 0.7351], ["O", 0.5493, 0.2001, 0.7077], ["O", 0.4938, 0.976, 0.9604], ["Ta", 0.1964, 0.2019, 0.6793], ["O", 0.6564, 0.8233, 0.653], ["Ta", 0.0079, 0.8637, 0.6791], ["O", 0.1064, 0.0418, 0.7796], ["O", 0.0325, 0.6336, 0.9044], ["O", 0.4611, 0.4745, 0.9593], ["Ta", 0.6048, 0.2718, 0.828], ["Ta", 0.1544, 0.6355, 0.9324], ["Ta", 0.2921, 0.5762, 0.8213], ["O", 0.569, 0.593, 0.7646], ["Ta", 0.2349, 0.7665, 0.6861], ["O", 0.9146, 0.9584, 0.8968], ["La", 0.9749, 0.4156, 0.8712], ["O", 0.8432, 0.8589, 0.699], ["O", 0.7051, 0.8954, 0.8544], ["O", 0.6304, 0.9652, 0.9144], ["O", 0.3372, 0.8143, 0.9168], ["O", 0.6601, 0.5254, 0.7146], ["O", 0.0833, 0.4266, 0.7101], ["O", 0.4978, 0.1434, 0.79], ["O", 0.8319, 0.1933, 0.6536], ["O", 0.321, 0.2008, 0.6526], ["O", 0.7836, 0.3162, 0.8369], ["La", 0.4994, 0.8966, 0.8682], ["O", 0.0422, 0.7447, 0.7797], ["O", 0.8034, 0.1385, 0.9597], ["O", 0.3153, 0.6794, 0.8547], ["O", 0.6249, 0.4319, 0.8048], ["O", 0.9666, 0.5729, 0.7374], ["O", 0.3306, 0.336, 0.7054], ["O", 0.5539, 0.5387, 0.6533], ["O", 0.8311, 0.3134, 0.7001], ["O", 0.4673, 0.6498, 0.9142], ["O", 0.4756, 0.5876, 0.8209], ["O", 0.6617, 0.2875, 0.9596], ["Ta", 0.0505, 0.8989, 0.8054], ["Ta", 0.3894, 0.9569, 0.8017], ["O", 0.1523, 0.0358, 0.7018], ["O", 0.6675, 0.3192, 0.6536], ["O", 0.9091, 0.1947, 0.7476], ["O", 0.5306, 0.0298, 0.6526], ["Ta", 0.9987, 0.344, 0.6758], ["La", 0.6815, 0.8356, 0.7987], ["La", 0.7927, 0.5805, 0.7663], ["O", 0.7776, 0.9138, 0.7527], ["O", 0.3304, 0.1175, 0.9609], ["O", 0.8147, 0.268, 0.9083], ["O", 0.3313, 0.6602, 0.9605], ["Ta", 0.6725, 0.1634, 0.9341], ["O", 0.146, 0.3202, 0.6535], ["O", 0.7639, 0.3545, 0.7619], ["O", 0.8427, 0.7129, 0.6558], ["Ta", 0.4934, 0.4943, 0.7278], ["O", 0.1751, 0.8178, 0.9574], ["O", 0.9717, 0.1978, 0.8728], ["O", 0.299, 0.3203, 0.9055], ["O", 0.1228, 0.4183, 0.832], ["O", 0.3384, 0.2696, 0.8207], ["O", 0.0646, 0.7666, 0.7033]]}, "definitions": "The barrier for holes is the channel's valence edge less the insulator's, and that for electrons is the insulator's conduction edge less the channel's. By our own rule, the glass's valence edge passes over one filled level for every 20 anions, which in oxides usually puts it 0.2 to 0.7 eV under the highest, and with nitrogen can put it further. Its conduction edge passes over up to as many empty levels that are spread over fewer than ten atoms.", "run_times": ["r²SCAN and HSE06 on the channel's crystal (4 atoms): 11 s on 16 vCPUs (Intel Xeon).", "melt, quench and vibrations of the glass with PET-MAD, 6 runs (96 atoms): 793 to 2,011 s each on 4 vCPUs (AMD EPYC, Intel Xeon).", "r²SCAN relaxation of the glass in the DFT code, 6 runs (96 atoms): 142 to 574 s each on 16 vCPUs (AMD EPYC, Intel Xeon).", "levels of the glass in the DFT code, once with HSE06 and twice with dielectric-dependent PBE0, 6 runs (96 atoms): 222 to 411 s each on 16 vCPUs (AMD EPYC, Intel Xeon).", "melt and quench of the insulator on the channel with PET-MAD, 10 runs (273 atoms): 825 to 3,302 s each on 16 vCPUs (AMD EPYC, Intel Xeon).", "r²SCAN relaxation of the stack in the DFT code, 10 runs (363 atoms): 360 to 1,024 s each on 16 vCPUs (AMD EPYC, Intel Xeon)."]}